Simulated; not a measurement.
{"molecule": "WH2Cl", "what": "How chlorodihydridotungsten ionises, takes up an electron and breaks into ions, in the gas", "formula": "H2ClW", "about": "Each species is calculated as one molecule in vacuum, in its lowest form found. Molecules are chosen to fill series, and some have never been made.", "series": ["The ions of MH2Cl, in the gas", "The ions of WClX2, in the gas", "The ions of WH2X, in the gas", "The ions of WHₙCl, in the gas", "The ions of WH₃₋ₙClₙ, in the gas", "The ions of WH2Clₙ, in the gas", "Ions by the loss of H from MH2Cl, in the gas", "Ions by the loss of X from WClX2, in the gas", "Ions by the loss of H from WH2X, in the gas", "Ions by the loss of H from WH₃₋ₙClₙ, in the gas", "Ions by the loss of H from WH2Clₙ, in the gas", "Ions by the loss of Cl from MH2Cl, in the gas", "Ions by the loss of Cl from WClX2, in the gas", "Ions by the loss of X from WH2X, in the gas", "Ions by the loss of Cl from WHₙCl, in the gas", "Ions by the loss of Cl from WH₃₋ₙClₙ, in the gas", "Ions by the loss of Cl from WH2Clₙ, in the gas"], "method": {"program": "PySCF 2.15.1, with density fitting. Our own code converges most of its orbitals, by direct minimisation, moves the atoms, and does some of its sums in a faster order.", "structures": "Relaxed in ωB97X-D3(BJ) and def2-TZVP (def2-SVP on C and H past 12 atoms), with core potentials beyond Kr, and with diffuse s and p functions for an anion. Differences of its forces gave the harmonic vibrations. Hirshfeld's charges and spins rest on spherical, spin-restricted Hartree–Fock atoms in their ground configurations, with fractional fillings.", "search": "A neutral's shapes, conformers and spins were searched with the learned potential OrbMol-v2, and then with DFT. Each ion was relaxed in its likely spins, first in def2-SVP, from the neutral's structure, from forms that the potential proposed and, with up to 8 atoms, from stretched and bent ones. It's the lowest form that any start reached, even if its bonds changed. Other isomers weren't searched for, and may lie lower.", "energies": "Differences of single points on those structures, with all electrons and scalar relativity (X2C), in x2c-TZVPPall with diffuse s, p and d functions (on H, x2c-TZVPall with a diffuse s). Each electronic state is the lowest found in ωB97X-D3(BJ), and the other methods start from it. Open shells are unrestricted, and so is a singlet where that was found to lower it. The main method is ωB97M-V, whose VV10 term is added after convergence, and B2GP-PLYP is a double hybrid. Each species has the spin that is lowest in ωB97M-V, unless all three other functionals put another lower. PBE0, and r²SCAN more so, tend to spread a hole or an extra electron too widely, which makes such ions too stable. An anion counts only if it holds its electron, in ωB97M-V and at its own structure, since the energy of one that doesn't depends on the basis.", "CCSD(T)": "On BHandHLYP's determinant of the same state, in x2c-QZVPPall with diffuse s to f functions (on H, x2c-TZVPPall with diffuse s and p). The empty orbitals are cut to the natural ones with fillings over about 10⁻⁴, and MP2 adds the rest. The valence is correlated, with the outer core of groups 1 to 12 and the filled d shell of groups 13 and 14. It isn't extrapolated to a complete basis.", "shared_terms": "Every method's value includes the same spin–orbit shift, from two-component X2C with Boettger's screening, in a split-valence basis, with 30% exact and 70% non-collinear Slater exchange, whose spin part is scaled where a transition metal's spin would otherwise change. In tests that scaling itself lowered a state by up to 0.14 eV (2% of an ionisation energy), and which states had it isn't recorded. The shift can also miss much of a degenerate level's lowering, which matters most in small radicals of heavy metals. Adiabatic values and thresholds are for 0 K, with the same unscaled zero-point energies. Vertical ones have none. An affinity is positive where the anion lies below the neutral."}, "checks_against_measurements": ["On 24 measured vertical ionisation energies of transition metals' compounds (d⁰ and d¹⁰ halides and oxides, metallocenes and two carbonyls), ωB97M-V is off by a mean of 0.22 eV (2.3%), which passes the limit of 5% that was set beforehand, as do its trends. It had no case like this one, so this counts as unchecked.", "On 23 measured adiabatic ionisation energies of transition metals' compounds (small oxides, carbonyls, Cp compounds and three monofluorides), ωB97M-V is off by a mean of 0.22 eV (2.9%), which passes the limit of 5% that was set beforehand, as do its trends. It had no case like this one, so this counts as unchecked.", "On 36 measured adiabatic electron affinities of transition metals' compounds (mostly oxides and carbonyls, with only two halides), ωB97M-V is off by a mean of 0.20 eV (9.8%), which passes the limit of 12% that was set beforehand, as do its trends. It had no case like this one, so this counts as unchecked.", "On 14 measured vertical detachment energies (two thirds of them of metal halides' closed-shell anions), ωB97M-V is off by a mean of 0.13 eV (2.7%), but that is too few to judge. It gave no value for 1 more. Its mean signed error is -2.0%, and its largest is 0.22 eV. Its differences between related molecules are 17% off, and 5 of the 5 that are clearly not zero have the right sign. The other methods' mean errors are PBE0-D3(BJ) 11.1% on 14, r²SCAN-D4 15.0% on 14, B2GP-PLYP-D3(BJ) 5.4% on 14, CCSD(T) 1.2% on 14.", "On 16 measured thresholds of dissociative ionisation (of halomethanes, three hydrides and three carbonyls), ωB97M-V is off by a mean of 0.25 eV (2.1%), which passes the limit of 3% that was set beforehand, as do its trends. It had no case like this one, so this counts as unchecked.", "Vertical affinities and the other thresholds have no check of their own."], "check_of_the_search": "120 of these molecules, of up to 25 atoms, were drawn at random and calculated again from other starts, with twice the search. Of 63 main-group ones, 59 kept their ionisation energies and adiabatic affinity within 0.05 eV (about 0.5% of an ionisation energy), and in 1 a value changed by over 0.2 eV or only one search found the ion. Of 57 with a transition metal, 54 kept their ionisation energies and adiabatic affinity within 0.05 eV (about 0.5% of an ionisation energy), and in none a value changed by over 0.2 eV or only one search found the ion.", "check_in_a_second_code": "Psi4 1.11 repeated ωB97M-V's single points for 56 small molecules drawn at random, from its own first guess and with no search for the electronic state. Of 99 adiabatic ionisation energies and affinities, 88 agree within 0.02 eV (about 0.2% of an ionisation energy, or 1% of an affinity), and 9 differ by over 0.1 eV. In 8 of those Psi4's total energies are the higher, as they would be if it stopped in a higher state. The median difference is 0.3 meV. ", "ionisation": {"vertical_ionisation_energy": {"eV": {"ωB97M-V": 8.6, "PBE0-D3(BJ)": 8.61, "r²SCAN-D4": 8.57, "B2GP-PLYP-D3(BJ)": 8.53, "CCSD(T)": 8.56}, "agreement": "They agree on its sign, and span 0.08 eV (1% of ωB97M-V's).", "of_which_eV": {"spin–orbit": -0.04}}, "adiabatic_ionisation_energy": {"eV": {"ωB97M-V": 8.43, "PBE0-D3(BJ)": 8.44, "r²SCAN-D4": 8.41, "B2GP-PLYP-D3(BJ)": 8.36, "CCSD(T)": 8.43}, "agreement": "They agree on its sign, and span 0.08 eV (1% of ωB97M-V's).", "of_which_eV": {"zero-point": 0.02, "spin–orbit": -0.05}}, "the_ion's_relaxation_from_the_neutral's_structure_in_ωB97M-V_eV": -0.19, "the_orbital_that_is_emptied_in_ωB97M-V": {"percent_on": {"W 5d": 80, "Cl 3p": 15}, "rms_radius_Å": 1.5, "without_that_electron_it_is_a": "triplet"}}, "attachment": {"vertical_electron_affinity": {"eV": {"ωB97M-V": 1.06, "PBE0-D3(BJ)": 1.1, "r²SCAN-D4": 1.1, "B2GP-PLYP-D3(BJ)": 1.02, "CCSD(T)": 1.14}, "agreement": "They agree on its sign, and span 0.12 eV (11% of ωB97M-V's).", "of_which_eV": {"spin–orbit": -0.01}}, "adiabatic_electron_affinity": {"eV": {"ωB97M-V": 1.52, "PBE0-D3(BJ)": 1.54, "r²SCAN-D4": 1.5, "B2GP-PLYP-D3(BJ)": 1.47, "CCSD(T)": 1.61}, "agreement": "They agree on its sign, and span 0.14 eV (9% of ωB97M-V's).", "of_which_eV": {"zero-point": 0.05, "spin–orbit": -0.05}}, "anion's_vertical_detachment_energy": {"eV": {"ωB97M-V": 2.08, "PBE0-D3(BJ)": 2.14, "r²SCAN-D4": 2.15, "B2GP-PLYP-D3(BJ)": 2.04, "CCSD(T)": 2.12}, "agreement": "They agree on its sign, and span 0.11 eV (5% of ωB97M-V's).", "of_which_eV": {"spin–orbit": -0.05}}, "the_ion's_relaxation_from_the_neutral's_structure_in_ωB97M-V_eV": -0.44, "the_extra_electron's_orbital_in_the_relaxed_anion_in_ωB97M-V": {"percent_on": {"W 5d": 82, "H 1s": 6, "Cl 3p": 5}, "rms_radius_Å": 1.5, "without_that_electron_it_is_a": "quartet"}}, "breaking": {"a_threshold_is": "The least energy that an electron has to bring, for two parts at rest in their lowest forms. An ion can appear later than that, since no barrier or rate of breaking is calculated, and attachment happens only at the molecule's resonances, which aren't calculated either. A negative threshold means that the step gives out energy. To break a bond into neutrals or an ion pair, an electron usually has to excite the molecule first, which can take several eV more than the energy given. Only the breaks that are listed were calculated, and another, such as one within a ligand or the loss of H2 or HX, may need less.", "breaks": [{"parts": [{"species": "WHCl", "name": "chlorohydridotungsten", "spins": {"WHCl": "quintet", "WHCl⁺": "quartet", "WHCl⁻": "sextet"}, "in_ωB97M-V_eV": {"adiabatic ionisation energy": 8.17, "adiabatic electron affinity": 1.36}}, {"species": "H", "name": "hydrogen atom", "spins": {"H": "doublet", "H⁺": "singlet", "H⁻": "singlet"}, "in_ωB97M-V_eV": {"adiabatic ionisation energy": 13.45, "adiabatic electron affinity": 0.76}}], "thresholds": [{"bond dissociation energy at 0 K": "WH2Cl → WHCl + H", "eV": {"ωB97M-V": 2.98, "PBE0-D3(BJ)": 2.86, "r²SCAN-D4": 2.95, "B2GP-PLYP-D3(BJ)": 2.92, "CCSD(T)": 2.93}, "agreement": "They agree on its sign, and span 0.12 eV (4% of ωB97M-V's).", "of_which_eV": {"zero-point": -0.18, "spin–orbit": 0.01}}, {"dissociative ionisation": "e⁻ + WH2Cl → WHCl⁺ + H + 2 e⁻", "eV": {"ωB97M-V": 11.16, "PBE0-D3(BJ)": 11.07, "r²SCAN-D4": 11.13, "B2GP-PLYP-D3(BJ)": 11.04, "CCSD(T)": 11.11}, "agreement": "They agree on its sign, and span 0.12 eV (1% of ωB97M-V's).", "of_which_eV": {"zero-point": -0.17, "spin–orbit": -0.04}, "dissociation_energy_of_WH2Cl⁺_into_these_in_ωB97M-V_eV": 2.73}, {"dissociative ionisation": "e⁻ + WH2Cl → WHCl + H⁺ + 2 e⁻", "eV": {"ωB97M-V": 16.44, "PBE0-D3(BJ)": 16.5, "r²SCAN-D4": 16.56, "B2GP-PLYP-D3(BJ)": 16.5, "CCSD(T)": 16.53}, "agreement": "They agree on its sign, and span 0.12 eV (1% of ωB97M-V's).", "of_which_eV": {"zero-point": -0.18, "spin–orbit": 0.01}, "dissociation_energy_of_WH2Cl⁺_into_these_in_ωB97M-V_eV": 8.01}, {"dissociative attachment": "e⁻ + WH2Cl → WHCl⁻ + H", "eV": {"ωB97M-V": 1.62, "PBE0-D3(BJ)": 1.44, "r²SCAN-D4": 1.56, "B2GP-PLYP-D3(BJ)": 1.6, "CCSD(T)": 1.47}, "agreement": "They agree on its sign, and span 0.18 eV (11% of ωB97M-V's).", "of_which_eV": {"zero-point": -0.21, "spin–orbit": 0.07}, "dissociation_energy_of_WH2Cl⁻_into_these_in_ωB97M-V_eV": 3.14}, {"dissociative attachment": "e⁻ + WH2Cl → WHCl + H⁻", "eV": {"ωB97M-V": 2.22, "PBE0-D3(BJ)": 2.28, "r²SCAN-D4": 2.27, "B2GP-PLYP-D3(BJ)": 2.41, "CCSD(T)": 2.21}, "agreement": "They agree on its sign, and span 0.20 eV (9% of ωB97M-V's).", "of_which_eV": {"zero-point": -0.18, "spin–orbit": 0.01}, "dissociation_energy_of_WH2Cl⁻_into_these_in_ωB97M-V_eV": 3.74}, {"ion pair": "e⁻ + WH2Cl → WHCl⁺ + H⁻ + e⁻", "eV": {"ωB97M-V": 10.39, "PBE0-D3(BJ)": 10.49, "r²SCAN-D4": 10.46, "B2GP-PLYP-D3(BJ)": 10.53, "CCSD(T)": 10.39}, "agreement": "They agree on its sign, and span 0.14 eV (1% of ωB97M-V's).", "of_which_eV": {"zero-point": -0.17, "spin–orbit": -0.04}}]}, {"parts": [{"species": "WH2", "name": "tungsten dihydride", "spins": {"WH2": "quintet", "WH2⁺": "sextet", "WH2⁻": "sextet"}, "in_ωB97M-V_eV": {"adiabatic ionisation energy, to WH2⁺ (rearranged)": 8.31, "adiabatic electron affinity": 0.74}, "notes": ["WH2⁺ has 1 new H–H contact at a bonding distance (0.80 Å).", "In the search's def2-SVP, the lowest form with the neutral's bonds is a quartet 0.1 eV higher, which may not be a minimum."]}, {"species": "Cl", "name": "chlorine atom", "spins": {"Cl": "doublet", "Cl⁺": "triplet", "Cl⁻": "singlet"}, "in_ωB97M-V_eV": {"adiabatic ionisation energy": 12.99, "adiabatic electron affinity": 3.59}}], "thresholds": [{"bond dissociation energy at 0 K": "WH2Cl → WH2 + Cl", "eV": {"ωB97M-V": 4.52, "PBE0-D3(BJ)": 4.42, "r²SCAN-D4": 4.51, "B2GP-PLYP-D3(BJ)": 4.53, "CCSD(T)": 4.41}, "agreement": "They agree on its sign, and span 0.12 eV (3% of ωB97M-V's).", "of_which_eV": {"zero-point": -0.07, "spin–orbit": 0.0}}, {"dissociative ionisation": "e⁻ + WH2Cl → WH2⁺ (rearranged) + Cl + 2 e⁻", "eV": {"ωB97M-V": 12.82, "PBE0-D3(BJ)": 12.76, "r²SCAN-D4": 12.94, "B2GP-PLYP-D3(BJ)": 12.79, "CCSD(T)": 12.61}, "agreement": "They agree on its sign, and span 0.33 eV (3% of ωB97M-V's).", "of_which_eV": {"zero-point": 0.02, "spin–orbit": 0.03}, "dissociation_energy_of_WH2Cl⁺_into_these_in_ωB97M-V_eV": 4.39}, {"dissociative ionisation": "e⁻ + WH2Cl → WH2 + Cl⁺ + 2 e⁻", "eV": {"ωB97M-V": 17.5, "PBE0-D3(BJ)": 17.4, "r²SCAN-D4": 17.54, "B2GP-PLYP-D3(BJ)": 17.41, "CCSD(T)": 17.31}, "agreement": "They agree on its sign, and span 0.23 eV (1% of ωB97M-V's).", "of_which_eV": {"zero-point": -0.07, "spin–orbit": 0.02}, "dissociation_energy_of_WH2Cl⁺_into_these_in_ωB97M-V_eV": 9.07}, {"dissociative attachment": "e⁻ + WH2Cl → WH2⁻ + Cl", "eV": {"ωB97M-V": 3.78, "PBE0-D3(BJ)": 3.67, "r²SCAN-D4": 3.79, "B2GP-PLYP-D3(BJ)": 3.89, "CCSD(T)": 3.61}, "agreement": "They agree on its sign, and span 0.28 eV (7% of ωB97M-V's).", "of_which_eV": {"zero-point": -0.16, "spin–orbit": 0.04}, "dissociation_energy_of_WH2Cl⁻_into_these_in_ωB97M-V_eV": 5.3}, {"dissociative attachment": "e⁻ + WH2Cl → WH2 + Cl⁻", "eV": {"ωB97M-V": 0.93, "PBE0-D3(BJ)": 0.9, "r²SCAN-D4": 0.94, "B2GP-PLYP-D3(BJ)": 1.02, "CCSD(T)": 0.89}, "agreement": "They agree on its sign, and span 0.13 eV (14% of ωB97M-V's).", "of_which_eV": {"zero-point": -0.07, "spin–orbit": 0.04}, "dissociation_energy_of_WH2Cl⁻_into_these_in_ωB97M-V_eV": 2.45}, {"ion pair": "e⁻ + WH2Cl → WH2⁺ (rearranged) + Cl⁻ + e⁻", "eV": {"ωB97M-V": 9.24, "PBE0-D3(BJ)": 9.24, "r²SCAN-D4": 9.36, "B2GP-PLYP-D3(BJ)": 9.28, "CCSD(T)": 9.09}, "agreement": "They agree on its sign, and span 0.27 eV (3% of ωB97M-V's).", "of_which_eV": {"zero-point": 0.02, "spin–orbit": 0.07}}]}], "notes": ["In ωB97M-V the lowest dissociative ionisation here is e⁻ + WH2Cl → WHCl⁺ + H + 2 e⁻, at 11.16 eV. It's the lowest in the other methods too.", "In ωB97M-V the lowest dissociative attachment here is e⁻ + WH2Cl → WH2 + Cl⁻, at 0.93 eV. It's the lowest in the other methods too."]}, "structures": [{"species": "WH2Cl", "spin": "quartet", "⟨S²⟩_in_ωB97M-V": 3.76, "spins_relaxed": ["doublet", "quartet"], "starts_relaxed": {"by the learned potential": 22, "by DFT": 10}, "in_ωB97X-D3(BJ)": {"parts": [{"part": "W", "count": 1, "Hirshfeld_charge_e": 0.39, "Hirshfeld_spin": 2.83}, {"part": "H", "count": 2, "distances_Å": {"W–H": 1.714}, "Hirshfeld_charge_e": -0.11, "Hirshfeld_spin": 0.03}, {"part": "Cl", "count": 1, "distances_Å": {"W–Cl": 2.254}, "Hirshfeld_charge_e": -0.16, "Hirshfeld_spin": 0.11}], "angles_degrees": {"Cl–W–H": [117], "H–W–H": [111]}, "zero_point_energy_eV": 0.355, "harmonic_wavenumbers_cm⁻¹": "286 403 403 657 1982 2000", "atoms_Å": "W 0.000 0.000 0.000; H -0.274 1.134 -1.256; H -1.104 0.218 1.292; Cl 2.149 -0.391 0.559"}}, {"species": "WH2Cl⁺", "spin": "triplet", "⟨S²⟩_in_ωB97M-V": 2.01, "spins_relaxed": ["singlet", "triplet", "quintet"], "electronic_energies_of_other_low_spins_over_this_one_eV": {"quintet": {"ωB97M-V": 0.31, "PBE0-D3(BJ)": 0.22, "r²SCAN-D4": 0.28, "B2GP-PLYP-D3(BJ)": 0.27}, "singlet": {"ωB97M-V": 0.32, "PBE0-D3(BJ)": 0.34, "r²SCAN-D4": 0.26, "B2GP-PLYP-D3(BJ)": 0.32, "note": "This is a mixture of spins (⟨S²⟩ is 1.00 in ωB97M-V), so the pure singlet's gap may differ much. It's probably about twice as large."}}, "starts_relaxed": {"by the learned potential": 44, "by DFT": 23}, "in_ωB97X-D3(BJ)": {"parts": [{"part": "W", "count": 1, "Hirshfeld_charge_e": 0.9, "Hirshfeld_spin": 1.93}, {"part": "H", "count": 2, "distances_Å": {"W–H": 1.681}, "Hirshfeld_charge_e": -0.02, "Hirshfeld_spin": 0.01}, {"part": "Cl", "count": 1, "distances_Å": {"W–Cl": 2.144}, "Hirshfeld_charge_e": 0.14, "Hirshfeld_spin": 0.05}], "angles_degrees": {"Cl–W–H": [111], "H–W–H": [114]}, "zero_point_energy_eV": 0.376, "harmonic_wavenumbers_cm⁻¹": "187 352 494 799 2117 2119", "atoms_Å": "W 0.000 0.000 0.000; H -0.400 0.326 -1.600; H -1.280 -0.575 0.925; Cl 1.693 -1.311 0.124"}}, {"species": "WH2Cl⁻", "spin": "quintet", "⟨S²⟩_in_ωB97M-V": 6.02, "spins_relaxed": ["singlet", "triplet", "quintet"], "electronic_energies_of_other_low_spins_over_this_one_eV": {"triplet": {"ωB97M-V": 0.49, "PBE0-D3(BJ)": 0.66, "r²SCAN-D4": 0.53, "B2GP-PLYP-D3(BJ)": 0.51}}, "starts_relaxed": {"by the learned potential": 60, "by DFT": 24}, "in_ωB97X-D3(BJ)": {"parts": [{"part": "W", "count": 1, "Hirshfeld_charge_e": -0.16, "Hirshfeld_spin": 3.75}, {"part": "H", "count": 2, "distances_Å": {"W–H": 1.769}, "Hirshfeld_charge_e": -0.21, "Hirshfeld_spin": 0.07}, {"part": "Cl", "count": 1, "distances_Å": {"W–Cl": 2.418}, "Hirshfeld_charge_e": -0.42, "Hirshfeld_spin": 0.12}], "angles_degrees": {"Cl–W–H": [136], "H–W–H": [88]}, "zero_point_energy_eV": 0.302, "harmonic_wavenumbers_cm⁻¹": "231 287 296 593 1702 1758", "atoms_Å": "W 0.000 0.000 0.000; H -0.682 0.644 -1.500; H -1.616 0.121 0.710; Cl 2.183 -0.722 0.747"}}], "run_times": ["search over shapes, conformers and spins, with the learned potential OrbMol-v2, 3 runs (3 to 4 atoms): 11 to 15 s each on 4 vCPUs (AMD EPYC, Intel Xeon).", "ωB97X-D3(BJ) relaxations of a neutral species, with its vibrations, and its single points in four functionals and with spin–orbit coupling, and its ions at that structure, its Hartree–Fock orbitals and its dipole in small fields, in PySCF, 5 runs (1 to 4 atoms): 6 to 445 s each on 4 vCPUs (AMD EPYC).", "CCSD(T) in a quadruple-zeta basis, in PySCF, 6 runs (3 to 4 atoms): 120 to 407 s each on 8 vCPUs (AMD EPYC).", "search over the ions' shapes, conformers and spins, with the learned potential OrbMol-v2, 3 runs (3 to 4 atoms): 18 to 22 s each on 4 vCPUs (AMD EPYC).", "ωB97X-D3(BJ) relaxations of a cation, with its vibrations, and its single points in four functionals and with spin–orbit coupling, in PySCF, 5 runs (1 to 4 atoms): 4 to 483 s each on 4 vCPUs (AMD EPYC, Intel Xeon).", "ωB97X-D3(BJ) relaxations of an anion, with its vibrations, and its single points in four functionals and with spin–orbit coupling, in PySCF, 5 runs (1 to 4 atoms): 4 to 551 s each on 4 vCPUs (AMD EPYC).", "CCSD(T) in a quadruple-zeta basis, in PySCF, 9 runs (1 to 3 atoms): 4 to 121 s each on 4 vCPUs (AMD EPYC, Intel Xeon)."]}